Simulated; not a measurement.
{"formula": "InNb4S8", "space_group": "P6_3/mmc", "property": "band gap", "method": {"name": "HSE06, without phonons or spin–orbit coupling, but for the values that name the coupling", "program": "dft", "known_error": "In our tests HSE06 closed several narrow gaps, of up to 0.3 eV, and an optical one of 0.75 eV. A zero can also be false where the real crystal has a lower symmetry."}, "notes": ["The calculation keeps the crystal's symmetry, so it could miss a gap that needs orbitals or charges to order, or atoms to pair."], "caution": "The crystal's structure or ground state is in some doubt; see the notes after the results.", "values": {"band_gap_eV": 0.0, "band_gap_with_spin_orbit_eV": 0.0}, "structure": {"cell": {"a": 6.742, "c": 13.124}, "sites": [["In", "2a", 0, 0, 0], ["Nb", "2b", 0, 0, 0.25], ["Nb", "6h", 0.4934, 0.9868, 0.25], ["S", "4f", "1/3", "2/3", 0.129], ["S", "12k", 0.1692, 0.3384, 0.6325]], "relaxed_in": "r²SCAN", "starting_structure": "a guess, made by putting other elements into another crystal's structure, and relaxing or resizing it with learned potentials"}, "ground_state": {"method": "r²SCAN", "program": "dft", "energy_above_hull_meV_per_atom": 0, "band_gap_eV": 0.0, "magnetic_order": "none"}, "notes_on_the_results": {"notes": ["When HSE06 is made self-consistent with spin–orbit coupling, there is still no gap.", "The remaining notes are on the crystal's structure and ground state.", "Learned potentials relaxed some other structures of this formula and put them higher, and DFT didn't calculate them, so one may still be lower."]}, "run_times": {"this_property": ["HSE06 single point with band energies (26 atoms, 32 k-points, bands at 3 k-points): 51 s on 16 vCPUs (AMD EPYC).", "HSE06 single point (26 atoms, 32 k-points): 26 s on 16 vCPUs (AMD EPYC).", "r²SCAN+SOC single point with band energies (26 atoms, 75 k-points, with a search for the band edges over many further k-points): 29 s on 16 vCPUs (AMD EPYC).", "HSE06+SOC single point with band energies (26 atoms, 32 k-points, bands at 1 k-point): 5.2 min on 16 vCPUs (AMD EPYC).", "Together these used 1.9 vCPU-hours."]}}